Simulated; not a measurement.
{"material": "amorphous SiO₂/largely crystalline HfO₂ with an oxide layer of 50% Ba and 50% Yb", "family": "dipole layers between amorphous silica and largely crystalline hafnia", "design": {"dopant": "Ba", "codopant": "Yb", "share": 50}, "added_cations_1e14_per_cm2": {"Ba": 3.63, "Yb": 3.63}, "method": "Learned potentials made this structure. NEP89 quenched the two films, and PET-MAD relaxed them, and then, with every mass set to 25 u, melted the middle of the stack at 5000 K, held it at 3200 K for 4.5 ps, cooled it to 1400 K in 9 ps and then to 100 K, and relaxed it. r²SCAN in VASP at 420 eV (PAW, Γ point, dipole correction) then relaxed it for up to 12 steps, towards 0.12 eV/Å. Atoms tagged 0 stayed where the potentials put them, and those tagged 2 moved as one body. A threshold shift is the vacuum step of a blank, which is the same stack with a layer of HfO₂, less this stack's. The learned potential is poor for open 4f shells, so it melted Lu in place of Yb, and only the DFT relaxation tells the two apart. There Yb is trivalent, with its 4f electrons held in the core, so their levels are left out of the gap. Our DFT code has no PAW file of Eu, Gd or Yb with 4f in the core, so VASP calculated these cells. The undoped ones are our DFT code's.", "check_against_measurements": "This method missed its check: for six elements, differences between mean shifts were 0.32 V off, where 0.25 was allowed and predicting no change gives 0.44. That supports a large change's direction, and not its size. The other quantities are unchecked. No measured shift was compared for Ba. No measured shift was compared for Yb.", "limits": "There is no silicon channel, gate metal or fixed charge, and the layer was put at the interface by hand. The potentials have no explicit long-range electrostatics. PET-MAD's energies favour large dipoles more than r²SCAN's do, so it probably exaggerates differences between layers. The slab's free faces can set its gap. The melt's height is fixed by an assumed volume for each oxide, which the added thickness mostly repeats.", "note": "This is one small glass. Its step scatters from glass to glass by 0.6 to 1.2 V, depending on the layer, so only the mean of many is a prediction. A state's shares are of its weight inside VASP's PAW spheres, and another division would give other shares.", "zero_of_the_shifts": "The blank only adds HfO₂ to HfO₂, which should shift nothing, yet its vacuum step lies 0.26 ± 0.05 V from that of the stack with no layer, for an unknown cause. So the zero of these shifts is unsure by about that much, and those from the blank were mostly more negative than the measured ones.", "threshold_shift_of_all_cells_V": {"mean": -0.922, "standard_error": 0.08, "cells": 127, "mean_from_the_stack_with_no_layer": -0.654}, "r2SCAN": {"vacuum_step_hafnia_less_silica_eV": -2.343, "slab_gap_eV": 3.548, "highest_filled_state_shares": {"O": 0.93, "Si": 0.0, "Hf": 0.0, "Yb": 0.05, "Ba": 0.02}, "lowest_empty_state_shares": {"O": 0.14, "Si": 0.0, "Hf": 0.86, "Yb": 0.0, "Ba": 0.0}, "threshold_shift_V": -0.043, "largest_force_left_eV_per_angstrom": 0.374, "dopants": {"Ba": {"effective_coordination_number": 5.89, "oxygen_bond_angstrom": 2.747, "share_of_its_oxygens_on_Si": 0.75, "share_of_its_oxygens_on_Hf": 0.35}, "Yb": {"effective_coordination_number": 5.0, "oxygen_bond_angstrom": 2.188, "share_of_its_oxygens_on_Si": 0.47, "share_of_its_oxygens_on_Hf": 0.63}}, "Si_O_Si_bridges": 39, "oxygens_on_one_Si": 18, "O_O_bonds": 0}, "structure_from_the_learned_potentials": {"cell_angstrom": [10.5, 10.5, 30.0], "elements": "O Si Si Si O O O Si O O O Si Si O Si O Si Si Si O Si O O Si O O O Si Si O O O O O Si O O Si O O Si O O O O Si O O Si O O O O Si O Si O O O Si Si O O Si O O O O O O O O Hf O O Hf O O O O Hf O O Hf Hf O Hf O O O Hf O Hf O O O O O Hf O Hf O O O Hf O O Hf O O Hf Hf O O Hf O O O O Hf Hf O O O O Hf O Hf O O Hf O O O Hf O O O Hf O Hf O O Hf O Yb O Yb Ba Ba O Ba O O Yb Yb Ba O O O O O", "tags": "111000111110010001101110010110011100010110000011001010110000011100100001212122111212211222111112212121112212111121222211221111222212112222221121111111111111111111", "positions_angstrom": [[0.162, 7.818, 11.724], [1.477, 8.672, 11.626], [6.422, 7.328, 9.459], [1.159, 3.825, 6.277], [6.919, 7.622, 6.292], [6.469, 1.469, 6.514], [10.29, 4.121, 10.252], [9.962, 3.944, 11.877], [7.569, 1.233, 13.994], [7.825, 0.391, 11.535], [4.177, 10.221, 11.535], [8.874, 3.632, 6.602], [10.361, 4.846, 8.777], [5.059, 2.391, 12.393], [3.841, 4.795, 6.08], [1.033, 4.197, 7.863], [7.846, 0.888, 7.191], [8.063, 1.32, 10.216], [4.008, 9.184, 10.36], [4.77, 3.497, 5.682], [7.399, 5.788, 11.862], [9.722, 1.185, 10.059], [4.467, 3.745, 10.218], [8.081, 8.376, 7.176], [1.217, 0.791, 8.513], [8.807, 5.047, 12.171], [1.856, 8.238, 7.694], [2.026, 2.06, 16.075], [0.337, 0.071, 9.663], [8.982, 2.022, 6.896], [10.392, 9.069, 9.146], [7.186, 6.208, 10.308], [5.392, 8.261, 10.315], [6.245, 4.638, 12.088], [2.26, 1.358, 7.411], [3.602, 4.779, 7.68], [3.718, 9.927, 8.904], [8.674, 1.028, 12.858], [2.317, 4.683, 5.488], [9.378, 2.434, 12.31], [1.803, 7.809, 14.488], [7.567, 8.204, 8.736], [1.594, 2.268, 6.262], [10.159, 4.002, 5.65], [4.715, 6.122, 5.759], [6.066, 3.047, 6.565], [2.039, 8.804, 13.21], [7.074, 2.623, 10.489], [0.318, 7.854, 8.17], [0.245, 6.421, 8.943], [1.192, 10.232, 11.039], [8.157, 9.908, 6.635], [2.772, 6.495, 14.62], [4.162, 3.597, 8.622], [0.701, 4.214, 12.856], [8.247, 4.185, 17.029], [7.372, 3.883, 6.04], [3.384, 2.216, 8.223], [7.768, 0.681, 8.777], [3.17, 9.232, 7.528], [5.41, 7.195, 6.769], [2.736, 8.173, 10.7], [7.425, 7.136, 12.734], [5.718, 3.29, 11.26], [5.585, 6.609, 8.284], [2.811, 0.039, 6.634], [0.286, 7.182, 14.584], [9.612, 7.793, 7.049], [8.996, 4.578, 7.925], [4.389, 8.449, 6.837], [5.712, 3.369, 8.136], [8.157, 8.466, 15.167], [4.258, 0.123, 24.083], [4.395, 6.839, 18.93], [5.731, 0.124, 22.698], [0.79, 1.89, 18.95], [2.966, 8.881, 24.455], [8.251, 7.122, 22.504], [9.926, 8.472, 17.564], [7.198, 5.4, 20.877], [0.42, 9.072, 19.099], [8.254, 3.623, 22.505], [4.27, 9.041, 20.244], [4.258, 3.624, 24.086], [6.842, 5.376, 22.99], [1.762, 7.305, 18.75], [0.705, 5.177, 18.677], [5.726, 7.125, 22.696], [0.159, 1.873, 24.506], [0.159, 8.875, 24.509], [3.178, 6.902, 16.987], [9.735, 6.006, 19.786], [8.228, 3.695, 20.364], [7.461, 4.021, 18.511], [2.11, 5.425, 20.732], [3.005, 0.125, 22.498], [5.406, 8.872, 24.511], [1.764, 8.857, 20.868], [9.51, 3.623, 24.086], [0.677, 2.254, 16.973], [1.592, 5.378, 22.984], [9.867, 0.468, 19.048], [3.33, 1.651, 16.993], [9.668, 5.03, 17.156], [1.596, 1.876, 22.983], [0.474, 7.127, 22.693], [4.291, 1.711, 20.263], [6.846, 1.874, 22.991], [7.366, 1.989, 20.802], [9.485, 8.762, 20.424], [3.134, 0.184, 20.434], [8.265, 7.152, 20.41], [5.73, 3.625, 22.699], [7.111, 7.152, 18.546], [1.595, 8.876, 22.982], [0.479, 0.125, 22.692], [0.157, 5.375, 24.509], [5.404, 5.375, 24.512], [6.885, 8.736, 20.792], [3.358, 3.478, 20.368], [9.508, 7.124, 24.086], [8.256, 0.118, 22.506], [4.873, 4.338, 19.562], [4.596, 0.269, 14.781], [10.022, 3.384, 19.522], [3.465, 10.295, 16.2], [3.003, 3.626, 22.502], [9.513, 0.122, 24.085], [8.217, 5.376, 24.46], [8.219, 1.876, 24.461], [5.739, 8.731, 18.869], [2.963, 5.38, 24.455], [2.277, 8.545, 15.878], [1.734, 1.815, 20.841], [6.844, 8.874, 22.989], [2.999, 7.134, 22.5], [0.478, 3.626, 22.694], [2.967, 1.877, 24.454], [4.255, 7.126, 24.084], [5.407, 1.874, 24.512], [2.999, 7.259, 20.376], [4.444, 8.816, 17.273], [8.217, 8.874, 24.462], [5.816, 5.429, 18.225], [2.381, 3.234, 15.042], [8.084, 0.042, 20.204], [2.042, 3.606, 18.865], [1.268, 4.978, 14.771], [5.808, 2.908, 14.812], [2.635, 1.407, 12.734], [6.91, 10.19, 18.459], [6.013, 9.517, 13.153], [1.786, 0.652, 15.268], [9.644, 10.324, 13.334], [9.274, 8.163, 13.314], [8.602, 7.158, 16.637], [9.049, 0.363, 16.117], [1.926, 0.035, 18.78], [1.675, 5.581, 16.919], [7.225, 5.35, 16.467], [4.578, 5.548, 16.71], [8.192, 2.835, 16.238]]}, "structure_after_r2SCAN": {"cell_angstrom": [10.5, 10.5, 30.0], "elements": "O Si Si Si O O O Si O O O Si Si O Si O Si Si Si O Si O O Si O O O Si Si O O O O O Si O O Si O O Si O O O O Si O O Si O O O O Si O Si O O O Si Si O O Si O O O O O O O O Hf O O Hf O O O O Hf O O Hf Hf O Hf O O O Hf O Hf O O O O O Hf O Hf O O O Hf O O Hf O O Hf Hf O O Hf O O O O Hf Hf O O O O Hf O Hf O O Hf O O O Hf O O O Hf O Hf O O Hf O Yb O Yb Ba Ba O Ba O O Yb Yb Ba O O O O O", "tags": "111000111110010001101110010110011100010110000011001010110000011100100001212122111212211222111112212121112212111121222211221111222212112222221121111111111111111111", "positions_angstrom": [[0.261, 7.843, 11.746], [1.542, 8.75, 11.614], [6.42, 7.335, 9.452], [1.159, 3.825, 6.277], [6.919, 7.622, 6.292], [6.469, 1.469, 6.514], [10.349, 4.17, 10.282], [9.998, 4.046, 11.908], [7.665, 1.311, 13.979], [7.844, 0.493, 11.518], [4.238, 10.29, 11.496], [8.874, 3.632, 6.602], [10.361, 4.846, 8.777], [5.191, 2.397, 12.354], [3.841, 4.795, 6.08], [1.033, 4.197, 7.863], [7.846, 0.888, 7.191], [8.088, 1.389, 10.176], [4.053, 9.216, 10.356], [4.77, 3.497, 5.682], [7.404, 5.853, 11.856], [9.737, 1.216, 10.031], [4.482, 3.758, 10.218], [8.081, 8.376, 7.176], [1.217, 0.791, 8.513], [8.798, 5.104, 12.154], [1.856, 8.238, 7.694], [2.354, 2.419, 15.884], [0.334, 0.078, 9.646], [8.982, 2.022, 6.896], [10.392, 9.069, 9.146], [7.186, 6.215, 10.294], [5.423, 8.286, 10.314], [6.251, 4.699, 12.093], [2.26, 1.358, 7.411], [3.602, 4.779, 7.68], [3.718, 9.927, 8.904], [8.737, 1.126, 12.81], [2.317, 4.683, 5.488], [9.453, 2.52, 12.292], [1.877, 8.074, 14.497], [7.567, 8.204, 8.736], [1.594, 2.268, 6.262], [10.159, 4.002, 5.65], [4.715, 6.122, 5.759], [6.066, 3.047, 6.565], [2.067, 9.006, 13.187], [7.141, 2.721, 10.438], [0.318, 7.854, 8.17], [0.245, 6.421, 8.943], [1.23, 10.273, 10.995], [8.157, 9.908, 6.635], [2.861, 6.771, 14.62], [4.162, 3.597, 8.622], [0.648, 4.402, 12.976], [8.676, 4.479, 16.725], [7.372, 3.883, 6.04], [3.384, 2.216, 8.223], [7.768, 0.681, 8.777], [3.17, 9.232, 7.528], [5.41, 7.195, 6.769], [2.8, 8.204, 10.732], [7.471, 7.226, 12.692], [5.778, 3.348, 11.226], [5.585, 6.609, 8.284], [2.811, 0.039, 6.634], [0.355, 7.435, 14.673], [9.612, 7.793, 7.049], [8.996, 4.578, 7.925], [4.389, 8.449, 6.837], [5.712, 3.369, 8.136], [8.329, 8.707, 15.083], [4.734, 0.493, 23.801], [4.875, 7.148, 18.741], [6.206, 0.494, 22.416], [1.226, 2.226, 18.726], [3.441, 9.251, 24.173], [8.726, 7.492, 22.221], [10.296, 8.842, 17.379], [7.632, 5.765, 20.622], [0.85, 9.424, 18.854], [8.73, 3.993, 22.223], [4.704, 9.401, 19.948], [4.734, 3.994, 23.803], [7.318, 5.746, 22.707], [2.225, 7.749, 18.514], [1.187, 5.439, 18.602], [6.201, 7.495, 22.414], [0.635, 2.243, 24.224], [0.634, 9.245, 24.226], [3.543, 7.206, 16.744], [10.097, 6.319, 19.473], [8.663, 4.073, 20.089], [7.946, 4.367, 18.244], [2.484, 5.81, 20.431], [3.481, 0.495, 22.215], [5.882, 9.242, 24.229], [2.22, 9.255, 20.617], [9.986, 3.993, 23.804], [1.047, 2.747, 16.811], [2.068, 5.748, 22.702], [10.313, 0.811, 18.834], [3.688, 2.022, 16.758], [10.155, 5.245, 16.79], [2.071, 2.246, 22.7], [0.95, 7.497, 22.411], [4.749, 2.024, 19.986], [7.321, 2.244, 22.709], [7.831, 2.359, 20.542], [9.922, 9.094, 20.176], [3.565, 0.523, 20.164], [8.678, 7.517, 20.127], [6.206, 3.995, 22.416], [7.537, 7.498, 18.304], [2.07, 9.246, 22.699], [0.955, 0.496, 22.41], [0.633, 5.745, 24.226], [5.879, 5.745, 24.229], [7.318, 9.091, 20.522], [3.886, 3.785, 20.109], [9.984, 7.494, 23.803], [8.732, 0.488, 22.223], [5.35, 4.635, 19.24], [4.691, 0.466, 14.649], [10.494, 3.721, 19.346], [3.638, 10.59, 16.134], [3.479, 3.996, 22.219], [9.989, 0.492, 23.802], [8.692, 5.746, 24.177], [8.695, 2.246, 24.178], [6.154, 9.054, 18.584], [3.439, 5.75, 24.173], [2.459, 8.855, 15.821], [2.188, 2.124, 20.594], [7.32, 9.244, 22.706], [3.474, 7.504, 22.217], [0.954, 3.996, 22.411], [3.442, 2.247, 24.172], [4.731, 7.496, 23.802], [5.883, 2.244, 24.229], [3.453, 7.644, 20.09], [4.771, 9.108, 17.061], [8.692, 9.244, 24.179], [6.275, 5.785, 17.929], [2.678, 3.562, 14.815], [8.511, 0.394, 19.939], [2.523, 3.876, 18.7], [1.355, 5.171, 14.845], [5.936, 3.051, 14.72], [2.758, 1.546, 12.602], [7.315, 10.529, 18.208], [6.079, 9.629, 13.111], [1.974, 0.973, 15.204], [9.738, 10.425, 13.215], [9.308, 8.299, 13.214], [9.126, 7.427, 16.397], [9.31, 0.623, 15.97], [2.38, 0.381, 18.478], [2.129, 5.823, 16.905], [7.674, 5.695, 16.242], [5.017, 5.943, 16.447], [8.543, 3.127, 15.952]]}, "run_times": ["melt and quench of 2 cells with the learned potential PET-MAD, 64 runs (162 atoms): 2,030 to 5,521 s each on 4 vCPUs (AMD EPYC, Intel Xeon).", "r²SCAN relaxation in VASP, 128 runs (162 atoms): 865 to 6,816 s each on 16 vCPUs (AMD EPYC, Intel Xeon).", "HSE06 single point in VASP, 4 runs (162 atoms): 1,138 to 2,024 s each on 16 vCPUs (AMD EPYC, Intel Xeon)."]}